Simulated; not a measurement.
{"step": "CH3CH* + O* → CH2CH* + OH*", "face": "Mo(321)", "about": "Part of a network of reactions for the thermal atomic layer deposition of Mo on itself. The slab was cut from the crystal at rev-vdW-DF2's lattice (a = 3.149 Å), and is 8.2 Å thick, with its lowest 45% of atoms held. It has narrow (110) terraces, between close-packed steps. In rev-vdW-DF2's tests of this slab with Cl, CO and an adatom, a finer k-mesh than the energies' moved an energy of adsorption by up to 0.02 eV (0.9%), a wider cell (where the site was the same) by 0.010 eV (0.5%), and more held layers by 0.007 eV (0.4%), where the percentages are of those energies' mean size.", "method": "Plane-wave PAW DFT in our DFT code. rev-vdW-DF2 made the structures and vibrations, from starts that learned potentials proposed, and r²SCAN+rVV10, optB88-vdW and RPBE are single points on those structures. optB88-vdW is close kin to rev-vdW-DF2, so their agreement shows little, and RPBE has no dispersion, so it binds large fragments too weakly. A star marks what is adsorbed. Each fragment is alone in its cell on a clean face, where a film that grows is crowded and rough. Energies are electronic, with no zero-point energy unless they say so. The slab is Mo66, with its lowest 30 atoms held, in a cell of 1.11 nm² by 25 Å, with a dipole correction. Its k-mesh is 2×2 shifted for structures and 3×3 for energies, which are extrapolated from a Gaussian smearing of 0.2 eV. Each energy had a search for lower electronic states. rev-vdW-DF2's also tested for a magnet, and the other methods have spin only where it found one. Wavenumbers are with the slab held still, so by the reduced mass the stretch of a bond to one of its atoms is too low, by up to about half where that atom is much the lighter. Reactants and products are each at their lowest found, and apart, from runs that aren't among those timed here. Atoms count as bonded within 1.22 times the sum of their covalent radii plus 0.1 Å, and hollows of different stacking aren't told apart.", "search": "The learned potential PET-MAD began 18 scans and 40 guesses with the bonds half made, and refined the lowest, which it also tried at 24 other places. Another learned potential climbed from 32 copies of the lowest tops. DFT tried 4 of the lowest paths, and a lower one may exist. Moves between sites and conformers are taken to be faster than the step. One calculator jumped between all these structures, which is the likely cause of any warning on its trajectory's energy.", "known_errors": ["Against 15 barriers of small molecules on Ru, Rh, Ir and NiAl, derived from measurements (three are those of functionals that match molecular beams, one of them RPBE), the mean absolute error was 0.41 eV (46% of the mean size) in rev-vdW-DF2, 0.50 (55%) in r²SCAN+rVV10, 0.35 (39%) in optB88-vdW and 0.16 (18%) in RPBE. On average rev-vdW-DF2 put the 7 from the gas 0.56 eV (77%) too low, the 5 splittings on the surface 0.29 eV (31%) too low and the 3 recombinations 0.28 eV (22%) too high. In rev-vdW-DF2, 29 differences between them of over 0.2 eV (0.87 on average) were 58% off, and 86% had the right sign. So rev-vdW-DF2 missed our pass mark (0.2 eV and 25%, with differences under 50% off and 85% right in sign). RPBE met it. Trends between faces are barely tested. No measured case had a halogen, a precursor or a large ligand, or was on Mo or a silicide.", "A random 162 steps were searched again on PET-MAD alone, about three times as hard and from another seed. In rev-vdW-DF2 its top was over 0.1 eV lower (about 14% of a typical barrier) in 24, and that much higher in 11. Only 10 of the lower ones were converged saddles that lead to the products, and those were at most 0.5 eV lower.", "As a test of the program alone, VASP made r²SCAN+rVV10 single points on the same structures for 1099 steps of smaller fragments without spin. Its barriers differed from our DFT code's by a mean 0.004 eV (0.6% of their mean size), and by at most 0.03."], "outcome": "The top is a saddle that was converged on DFT's forces, with a negative curvature along its mode. DFT relaxations from its two sides gave the structures before and after it. Those could stop at 0.05 eV/Å, so either may be a shelf and no true minimum.", "top_above_the_reactants_eV": {"rev-vdW-DF2": 1.03, "r²SCAN+rVV10": 1.16, "optB88-vdW": 1.06, "RPBE": 1.15, "range": "0.13 eV, 12% of their mean size (0.13 eV without RPBE)"}, "reaction_energy_eV": {"rev-vdW-DF2": -0.06, "r²SCAN+rVV10": -0.08, "optB88-vdW": 0.02, "RPBE": 0.07, "range": "0.15 eV, of values near zero (0.10 eV without RPBE)", "signs": "differ, but only by RPBE's"}, "rates": {"about": "By transition-state theory, at kT/h over the highest in free energy of the top and the two sides, with no tunnelling, diffusion or count of equivalent paths. Where two fragments meet, a constant is per site, and is to be multiplied by both coverages. The adsorbate's atoms vibrate harmonically on a rigid slab, with imaginary modes and those under 50 cm⁻¹ raised to that, which understates the entropy of what is loosely bound.", "°C": [200, 300, 400], "forward": {"rev-vdW-DF2_zero_point_change_to_the_top_eV": -0.12, "rev-vdW-DF2_prefactor_over_the_top_at_300_°C_per_s": "2.9e+12", "log10_rate_constant_per_s": {"rev-vdW-DF2": [2.8, 4.5, 5.7], "r²SCAN+rVV10": [1.3, 3.3, 4.7], "optB88-vdW": [2.4, 4.2, 5.5], "RPBE": [1.5, 3.4, 4.8], "range": [1.5, 1.2, 1.0], "range_without_RPBE": [1.5, 1.2, 1.0]}}, "backward": {"rev-vdW-DF2_zero_point_change_to_the_top_eV": -0.08, "rev-vdW-DF2_prefactor_over_the_top_at_300_°C_per_s": "4.8e+12", "log10_rate_constant_per_s": {"rev-vdW-DF2": [2.0, 3.9, 5.2], "r²SCAN+rVV10": [0.4, 2.5, 4.0], "optB88-vdW": [2.5, 4.3, 5.5], "RPBE": [2.1, 4.0, 5.3], "range": [2.1, 1.8, 1.5], "range_without_RPBE": [2.1, 1.8, 1.5]}}}, "in_rev-vdW-DF2": {"apart": {"CH3CH*": "C to 3 Mo; H to 1 Mo (×2); C to 1 Mo", "O*": "O to 3 Mo", "CH2CH*": "C to 3 Mo (×2); H to 1 Mo (×2)", "OH*": "O to 2 Mo"}, "along_the_path": {"before": {"eV_against_the_top_on_the_structures_mesh": -0.93, "parting_C3–H4_Å": 1.1, "forming_H4–O7_Å": 2.37, "bonded": "C to 3 Mo; H to 1 Mo (×2); C to 1 Mo; O to 2 Mo"}, "top": {"eV_against_the_top_on_the_structures_mesh": 0.0, "parting_C3–H4_Å": 1.42, "forming_H4–O7_Å": 1.23, "bonded": "C to 3 Mo; H to 1 Mo; C to 1 Mo; O to 2 Mo"}, "after": {"eV_against_the_top_on_the_structures_mesh": -0.61, "parting_C3–H4_Å": 2.52, "forming_H4–O7_Å": 0.98, "bonded": "C to 3 Mo; H to 1 Mo; C to 1 Mo; O to 2 Mo"}}, "at_the_top": {"bonds_to_the_slab_Å": {"C1–Mo(s)": [2.18, 2.18, 2.23], "H2–Mo(s)": [1.96], "C3–Mo(s)": [2.61], "O7–Mo(s)": [2.01, 2.05]}, "own_bonds_Å": {"C1–H2": 1.17, "C1–C3": 1.45, "C3–H5": 1.1, "C3–H6": 1.11, "H4–O7": 1.23}, "bader_charge_e": -1.57, "bader_charges_e": {"C1": -0.67, "H2": -0.03, "C3": -0.26, "H4": 0.42, "H5": 0.03, "H6": 0.02, "O7": -1.08}, "work_function_eV": {"clean": 4.45, "with_it": 4.44}, "d_band_centre_of_the_bonded_atoms_when_clean_eV": -0.19, "largest_move_of_a_slab_atom_Å": 0.17, "wavenumbers_cm-1": "1511i 190 209 304 309 344 454 475 563 636 700 857 988 1150 1197 1281 1373 1376 2239 2846 3018", "structure_Å": "C1 0.00 0.00 0.43; H2 -0.46 0.94 0.95; C3 0.59 -0.77 1.51; H4 -0.60 -1.50 1.76; H5 0.96 -0.23 2.40; H6 1.14 -1.70 1.27; O7 -1.61 -2.18 1.53; Mo(s) -0.94 -0.68 -1.41; Mo(s) 0.01 1.86 -0.72; Mo(s) 1.96 -0.13 -0.62; Mo(s) -0.96 -3.43 0.05; Mo(s) -2.90 -1.50 0.15"}}, "run_times": ["a search for a fragment's poses with the learned potential PET-MAD (72 atoms): 114 s on 16 vCPUs (AMD EPYC).", "a search for a step's saddles with the learned potential PET-MAD (73 atoms): 973 s on 16 vCPUs (Intel Xeon).", "rev-vdW-DF2 search for a saddle and its ends in our DFT code, with the learned potential PET-MAD choosing the steps, 2 runs (73 atoms): 342 to 720 s each on 16 vCPUs (AMD EPYC).", "rev-vdW-DF2 relaxation of a slab in our DFT code (66 atoms): 29 s on 16 vCPUs (AMD EPYC).", "rev-vdW-DF2 single point on a slab in our DFT code, with a search for lower electronic states, 3 runs (66 to 73 atoms): 16 to 1,133 s each on 16 vCPUs (AMD EPYC, Intel Xeon).", "r²SCAN+rVV10 single point on a slab in our DFT code, with a search for lower electronic states, 2 runs (66 to 73 atoms): 117 to 145 s each on 16 vCPUs (AMD EPYC).", "optB88-vdW single point on a slab in our DFT code, with a search for lower electronic states, 2 runs (66 to 73 atoms): 36 to 62 s each on 16 vCPUs (AMD EPYC).", "RPBE single point on a slab in our DFT code, with a search for lower electronic states, 2 runs (66 to 73 atoms): 34 to 180 s each on 16 vCPUs (AMD EPYC, Intel Xeon).", "searches for saddles and their ends with a learned potential, and not DFT (73 atoms): 19 s on one shared H100.", "rev-vdW-DF2 force constants of an adsorbate by finite differences in our DFT code, 2 runs (73 atoms): 283 to 414 s each on 16 vCPUs (AMD EPYC)."]}